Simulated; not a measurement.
{"formula": "Ag2GaAlS4", "space_group": "I-4", "property": "point defect", "of": {"defect": "interstitial H"}, "method": {"name": "HSE06 supercell at one k-point, with the atoms held where r²SCAN left them after a search in PBEsol, and corrected for its size", "program": "VASP 6.6.1, with our DFT code for the band gap and the permittivities, and pydefect 0.10.1 for the correction", "known_error": "Hydrogen's levels were 0.09 eV from measured ones on average in eight semiconductors."}, "notes": ["Charges from +1 to −1 were calculated, in a supercell of 48 atoms whose images lie 10.5 Å apart. There, at one mean-value k-point, away from Γ, VASP relaxed eleven defect structures with PBEsol, and then, with r²SCAN, the best at each charge that the defect held. A relaxation stops, often at its first step in the second functional, once it is predicted to gain under 4 meV more in the first or 8 meV in the second, and that gain is counted. One that runs out of steps may have up to 50 meV left. The size correction (after Kumagai and Oba) uses a static permittivity of 8.2 to 8.3 by axis.", "Only its likeliest places were calculated, so a lower one may have been missed. Only the nearest neighbours are listed, so longer bonds may be left out.", "The remaining notes are on the crystal's structure and ground state.", "r²SCAN puts Cu's and Ag's filled d levels too high, so such a compound's gap is typically 0.6 to 1.1 eV too narrow, and can close."], "caution": "Some of these results are doubtful; see the notes after them.", "structure": {"cell": {"a": 5.745, "c": 10.36}, "sites": [["Ag", "2a", 0, 0, 0], ["Ag", "2c", 0, 0.5, 0.25], ["Ga", "2b", 0, 0, 0.5], ["Al", "2d", 0, 0.5, 0.75], ["S", "8g", 0.2078, 0.2514, 0.6262]], "relaxed_in": "r²SCAN", "starting_structure": "a calculated one from the Open Quantum Materials Database"}, "values": {"host_band_gap_eV": 2.71, "stable_charges": [1, -1], "transition_levels": [{"charges": "+1/-1", "above_valence_band_eV": 1.99, "below_conduction_band_eV": 0.72}]}, "ground_state": {"method": "r²SCAN", "program": "our DFT code", "energy_above_hull_meV_per_atom": 1, "magnetic_order": "none"}, "notes_on_the_results": {"notes": ["VASP then ran HSE06 on three of the defect's structures and on the perfect cell, with the atoms held. Those are the states that were stable in r²SCAN or might become so, and the hybrid hasn't tested any other charge. The valence-band top is the perfect cell's highest level, moved by r²SCAN's step from its k-point to the true top, and the gap of 2.7 eV is HSE06's by our DFT code.", "As the Fermi level rises through the gap, the defect's charge goes from +1 to −1. (+1/−1) lies 1.99 eV above the valence-band top and 0.72 eV below the conduction-band bottom. It takes more than one electron at once (negative U), and there the charge 0 lies 0.53 eV higher.", "Counting from the valence-band top, the study from r²SCAN's energies, in the same gap, has (+1/−1) at 1.89 eV.", "At a charge of +1, it has 1 S at 1.35 Å, and one Ag atom has moved 0.7 Å away from it. At a charge of −1, it has 1 Al at 1.77 Å and 1 Ga at 1.80 Å.", "HSE06 often makes so wide a gap too narrow, by a few tenths of an eV or, in the widest, by over 2 eV, so levels may lie further from one edge or both than is given, and one just inside the true gap may be missed."]}, "run_times": {"this_property": ["Our DFT code, r²SCAN single point (8 atoms, 4×4×4 k-mesh): 5 s on 4 vCPUs (Intel Xeon 6975P-C).", "Our DFT code, HSE06 single point with band energies (8 atoms, 4×4×4 k-mesh, bands at 2 k-points): 46 s on 16 vCPUs (AMD EPYC).", "Our DFT code, r²SCAN single point with band energies (8 atoms, 5×5×5 k-mesh, bands at 4 k-points): 10 s on 4 vCPUs (AMD EPYC).", "Our DFT code, r²SCAN DFPT Γ-point phonons, permittivity and Born charges with their ground state (8 atoms, 5×5×5 k-mesh, further k-points of its own for the field's response): 37 s on 16 vCPUs (AMD EPYC).", "pydefect, finite-size charge corrections, 13 runs: 1 to 4 s each on 4 vCPUs, summing to 28 s.", "Its runs, timed or not, include those on the perfect crystal, and the semilocal search for the defect's structures."]}}